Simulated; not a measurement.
{"formula": "ScPdCu", "space_group": "Cmcm", "property": "electric field gradients and quadrupole couplings", "method": {"name": "r²SCAN", "program": "our DFT code", "known_error": "In our tests on 74 crystals, 83 quadrupole couplings of various elements lay typically 10% from the measured ones, and within 25% four times in five, though small ones can be far off."}, "notes": ["The gradients are for atoms at rest. Vzz is the tensor's principal value of largest size. A coupling is the size of eQVzz/h, for the isotope's tabulated quadrupole moment Q (Stone, IAEA, INDC(NDS)-0833, 2021).", "The gradient at Pd is what is left of large parts that cancel. In our repeats of gradients over 0.3 × 10²¹ V/m² that passed our other checks, our DFT code's and VASP's sizes differed by over a quarter at 3 of 36 sites of Pd and 12 of 55 of Pt."], "caution": "Some of these results are doubtful; see the notes after them.", "structure": {"cell": {"a": 4.258, "b": 8.967, "c": 5.118}, "sites": [["Sc", "4c", 0, 0.2924, 0.25], ["Pd", "4c", 0, 0.5975, 0.25], ["Cu", "4a", 0, 0, 0]], "relaxed_in": "r²SCAN", "starting_structure": "a calculated one from the Alexandria database"}, "values": {"sites": {"Sc": {"Vzz_1e21_V_per_m2": -1.62, "asymmetry": 0.94, "isotope": "45Sc", "quadrupole_coupling_size_MHz": 8.6, "highest_NQR_line_MHz": 1.67}, "Pd": {"Vzz_1e21_V_per_m2": -7.9, "asymmetry": 0.45, "isotope": "105Pd", "quadrupole_coupling_size_MHz": 126, "highest_NQR_line_MHz": 36.5}, "Cu": {"Vzz_1e21_V_per_m2": 4.98, "asymmetry": 0.03, "Vzz_axis": "at 69° to its shortest bond (to Cu)", "isotope": "63Cu", "quadrupole_coupling_size_MHz": 26.5, "highest_NQR_line_MHz": 13.2}}}, "ground_state": {"method": "r²SCAN", "program": "our DFT code", "energy_above_hull_meV_per_atom": 43, "magnetic_order": "none"}, "notes_on_the_results": {"notes": ["Among the atoms of Cu, Vzz lies along 2 different directions.", "By Löwdin's projections, Cu's d orbitals hold 9.75 electrons, and dxy + dx²−y² − (dxz + dyz)/2 − dz² is −0.02, with z along the axis of Vzz. These counts move charge from anions to cations, so they compare only between sites with like neighbours, and to about 0.03 electron. A positive imbalance makes Vzz more positive, but uneven p orbitals, which aren't counted, often outweigh it.", "At Sc and Pd, a coarser mesh of k-points may change the gradient by up to a quarter, or by 0.04 × 10²¹ V/m² where it is small.", "Where the asymmetry is near 1, Vzz's sign and axis say little."]}, "run_times": {"this_property": ["Our DFT code, r²SCAN single point with electric field gradients (6 atoms, 3,888 k-points): 23 s on 16 vCPUs (AMD EPYC).", "Our DFT code, r²SCAN single point with electric field gradients (6 atoms, 1,920 k-points): 38 s on 4 vCPUs (AMD EPYC).", "Our DFT code, r²SCAN single point (6 atoms, 960 k-points): 29 s on 4 vCPUs (Intel Xeon).", "Together these used 11 vCPU-minutes."]}}